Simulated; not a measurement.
{"formula": "ZnS", "space_group": "P6_3mc", "property": "the elastic constants, and the bulk, shear and Young's moduli", "method": {"name": "small strains, starting from the crystal as relaxed in optB86b-vdW", "program": "VASP 6.6.1", "run_in": "optB86b-vdW", "as_run": ["VASP strained the relaxed crystal, in optB86b-vdW."], "in_general": "The cell is strained slightly along each independent direction, its atoms are relaxed, and the elastic constants are read from the stresses, in the ground state's own method and magnetic order. The moduli are Hill's means for a dense polycrystal at 0 K. They say how a perfect crystal gives at first, and nothing of when it yields or breaks. Our DFT code, VASP or ABINIT gives the forces and stresses, and our own scripts fit the constants to them. Outside our DFT code they also relax the atoms, and they correct VASP's stress for its cutoff."}, "notes": ["VASP strained the relaxed crystal, in optB86b-vdW."], "structure": {"cell": {"a": 3.814, "c": 6.264}, "sites": [["Zn", "2b", "1/3", "2/3", 0], ["S", "2b", "1/3", "2/3", 0.3738]], "relaxed_in": "optB86b-vdW", "starting_structure": "a measured one from the Crystallography Open Database"}, "values": {"bulk_modulus_in_GPa": 74, "shear_modulus_in_GPa": 32, "Young's_modulus_in_GPa": 84}, "notes_on_the_results": {"notes": ["Elastic constants in GPa (atoms relaxed under strains of about 1%, x along a and y in the plane of a and b): C₁₁ = 119, C₁₂ = 56.6, C₁₃ = 42.6, C₃₃ = 142, C₄₄ = 26.8.", "A polycrystal, by Hill's mean: bulk modulus 73.8 GPa, shear modulus 32.2 GPa, Young's modulus 84.3 GPa, Poisson's ratio 0.31."]}, "run_times": {"this_calculation": ["The learned potential PET-OMat, finite-difference Hessian to precondition DFT's relaxation, 4 runs (4 atoms): 9 to 10 s each on 4 vCPUs (AMD EPYC), summing to 39 s.", "VASP, optB86b-vdW relaxation in a fixed cell for the elastic constants, 4 runs (4 atoms, 320 k-points): from 38 s (2 steps) to 86 s (3 steps) on 16 vCPUs (AMD EPYC), summing to 3.9 min.", "Together these used 65 vCPU-minutes."]}}